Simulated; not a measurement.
{"formula": "Ba2Ga2As2P", "space_group": "C2/m", "property": "Bader charges", "method": {"name": "r²SCAN+rVV10, with Bader's analysis of the density", "program": "our DFT code", "known_error": "In our tests on over 100 crystals, our DFT code's and VASP's mean charges of an element differed by 0.01 e in the median, and by about 0.3 e at most, in perchlorates, where our DFT code's match a calculation with all the electrons."}, "notes": ["A Bader charge is not an oxidation state: in a salt it's usually smaller, and in an alloy it also counts how the atoms share the space.", "Our own script averages the atoms' charges, and gives any maximum of the density on a bond between two like atoms of a non-metal or metalloid to those atoms.", "Electrons between the atoms, as in an electride, count as an atom's unless the density has a maximum there."], "values": {"mean_charges_e": {"Ba": 1.34, "Ga": 0.53, "As": -1.14, "P": -1.46}, "mean_basin_volumes_Å3": {"Ba": 28.2, "Ga": 17.3, "As": 33.3, "P": 29.5}}, "structure": {"cell": {"a": 13.03, "b": 4.561, "c": 7.692, "beta": 125.08}, "sites": [["Ba", "4i", 0.4436, 0, 0.6789], ["Ga", "4i", 0.2057, 0, 0.0864], ["As", "4i", 0.1916, 0, 0.7392], ["P", "2a", 0, 0, 0]], "relaxed_in": "r²SCAN+rVV10", "starting_structure": "a calculated one from the Alexandria database"}, "ground_state": {"method": "r²SCAN+rVV10", "program": "our DFT code", "energy_above_hull_meV_per_atom": 112, "magnetic_order": "none"}, "run_times": {"this_property": ["Our DFT code, r²SCAN+rVV10 single point with Bader charges (7 atoms, 540 k-points): 12 s on 16 vCPUs (Intel Xeon)."]}}